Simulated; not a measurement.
{"formula": "Cd2B2O5", "space_group": "P-1", "property": "elastic stiffness", "method": {"name": "r²SCAN, from the stresses under strains of about 1% with the atoms relaxed, at 0 K", "program": "dft", "known_error": "In our tests of r²SCAN on semiconductors and insulators without moments, the bulk modulus was typically 6% from the measured one (167 crystals), and the shear modulus 4%, mostly too high (57)."}, "notes": ["The constants are the independent ones, in Voigt's notation, with x along a and y in the plane of a and b.", "The first three moduli are a polycrystal's, as Hill's means of Reuss's and Voigt's bounds, and they give the sound speeds and the Debye temperature. The hydrostatic bulk modulus is a single crystal's, in the limit of zero pressure. The minimum conductivity is Cahill's estimate of what vibrations alone would carry in the same solid fully disordered, at high temperature, and isn't the crystal's.", "An elastically stable crystal can still have unstable vibrations.", "The remaining notes are on the crystal's structure and ground state.", "The gap in r²SCAN is typically 20 to 30% too narrow, by our tests."], "values": {"bulk_modulus_GPa": 110, "shear_modulus_GPa": 33.0, "young_modulus_GPa": 90.0, "poisson_ratio": 0.36, "elastically_stable": true, "elastic_constants_GPa": {"C11": 138, "C12": 78.7, "C13": 101, "C22": 170, "C23": 97.2, "C33": 210, "C44": 39.9, "C55": 32.6, "C66": 32.6, "C14": -5.8, "C15": 8.2, "C16": -7.8, "C24": -4.2, "C25": 6.7, "C26": -34.6, "C34": 7.5, "C35": 18.1, "C36": -5.1, "C45": -11.7, "C46": 8.2, "C56": -5.5}, "density_g_per_cm3": 5.14, "hydrostatic_bulk_modulus_GPa": 101, "bulk_modulus_bounds_GPa": [101, 119], "shear_modulus_bounds_GPa": [28.8, 37.1], "universal_anisotropy_index": 1.6, "bulk_over_shear_modulus": 3.34, "young_moduli_along_x_y_z_GPa": [79.2, 83.7, 109], "linear_compressibilities_along_x_y_z_per_TPa": [4.4, 4.65, 0.81], "longitudinal_sound_speed_km_per_s": 5.48, "transverse_sound_speed_km_per_s": 2.53, "mean_sound_speed_km_per_s": 2.85, "debye_temperature_K": 374, "minimum_lattice_thermal_conductivity_W_per_m_K": 1.1}, "structure": {"cell": {"a": 3.45, "b": 6.372, "c": 9.965, "alpha": 105.72, "beta": 90.78, "gamma": 91.82}, "sites": [["Cd", "2i", 0.2257, 0.3473, 0.0924], ["Cd", "2i", 0.2495, 0.7764, 0.6255], ["B", "2i", 0.3227, 0.8745, 0.1813], ["B", "2i", 0.3284, 0.3274, 0.656], ["O", "2i", 0.2007, 0.0802, 0.1981], ["O", "2i", 0.2569, 0.2922, 0.5177], ["O", "2i", 0.2713, 0.705, 0.0645], ["O", "2i", 0.2737, 0.524, 0.7495], ["O", "2i", 0.4767, 0.1527, 0.6999]], "relaxed_in": "r²SCAN", "starting_structure": "a measured one from the Crystallography Open Database"}, "ground_state": {"method": "r²SCAN", "program": "dft", "energy_above_hull_meV_per_atom": 0, "magnetic_order": "none"}, "run_times": {"this_property": ["r²SCAN relaxation in a fixed cell for the elastic constants, 13 runs (18 atoms, 96 k-points): from 12 s (2 steps) to 31 s (6 steps) on 16 vCPUs (AMD EPYC), summing to 4.1 min."]}}